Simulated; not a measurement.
{"material": "amorphous Ge₇₃Si₁₁Zn₁₀Ti₆ oxide", "nominal_atomic_percent": {"Ge": 25.17, "O": 65.52, "Si": 3.79, "Ti": 2.07, "Zn": 3.45}, "how_its_cells_were_made": "The learned potential PET-MAD-S 1.6 cooled 6 melts of about 100 atoms (starting temperature 3200 to 3900 K) at 71 to 85 K/ps, with its pressure corrected to DFT's, to 45% of their starting temperature, and then to 300 K in a few ps. VASP, in r²SCAN+rVV10 without spin, then relaxed each glass's atoms and volume at 0 K. Springs kept the hot anions from pairing. So fast a quench leaves more disorder than a real glass has, and the composition may really crystallise or unmix.", "cells": 6, "density": {"method": "The volume that VASP's r²SCAN+rVV10 gave after the learned potential's quench.", "known_error": "It was 4% from the measured density (root mean square) in 45 oxide glasses and dense films.", "g_per_cm3": 3.74}, "thermal_conductivity": {"method": "Calculated by the harmonic theory of Allen and Feldman, in r²SCAN+rVV10 without spin, by our plane-wave PAW DFT code. That relaxed each cell's atoms again at its volume, to 0.003 eV/Å, and found its force constants by perturbation theory, at 500 eV and Γ. They were interpolated to 4×4×4 wavevectors, with the long-ranged forces of the Born charges. A mode's diffusivity sums its couplings to the others by the heat flux, and we gave that sum's delta function a Gaussian's standard deviation of 1.1 meV, which is four spacings of the lower half of the modes. The modes have Bose–Einstein statistics, and the structure is frozen at every temperature. Anharmonicity, the long free paths of sound waves, any electrons' heat and a film's interfaces are left out.", "known_error": "It usually reads low, and it failed its check on films. For about 55 bulk oxide glasses at room temperature, it gave a median 0.8 of the measured value, and 0.65 to 1.1 for eight in ten. About a quarter of those were measured as diffusivities, which we multiplied by our own heat capacities. For 19 oxide and nitride films the median was 0.8 too, but that range was 0.5 to 1.6, and it predicted the changes between one laboratory's films no better than assuming none. In–Zn and In–Ga–Zn oxides read 0.45 to 0.75, and no oxide of Hf or Zr could be checked. Other temperatures are nearly unchecked, and the cold values can be much lower still, as Si₃N₄'s was at 100 K.", "numerical_tests": "In tests on three to fourteen oxide cells each, other k-points, a higher cutoff or HSE06 moved the value at 300 K by under 2%. Twice the atoms moved Al₂O₃'s by 2%, and SiO₂'s by −1 ± 8%. VASP's force constants, with our own sum, agreed within 3% in two cells.", "cautions": ["Some of these results are doubtful; see the notes after them."], "at_300_k_w_per_m_k": 0.615, "its_standard_error_over_the_cells": 0.01, "by_cell_at_300_k_w_per_m_k": {"1": 0.661, "2": 0.612, "3": 0.646, "4": 0.592, "5": 0.572, "6": 0.605}, "thermal_diffusivity_at_300_k_mm2_per_s": 0.313, "by_temperature_w_per_m_k": {"100 K": 0.386, "150 K": 0.485, "200 K": 0.545, "250 K": 0.585, "300 K": 0.615, "400 K": 0.654, "500 K": 0.678, "600 K": 0.693}, "notes_on_the_results": {"cautions": ["In cell 3, some interpolated modes away from Γ are imaginary, and are left out."]}}, "minimum_thermal_conductivity": {"method": "Cahill and Pohl's formula, for comparison, with the speeds of sound from Voigt's averages of VASP's r²SCAN+rVV10 elastic constants. For those a learned potential proposed how the ions follow a strain.", "known_error": "For about 75 oxides and nitrides, the value at 300 K was a median 1.0 times the measured one, and 0.7 to 1.6 for eight in ten. Such cells' Young's moduli average about a fifth under the measured ones, so the speeds are probably a tenth low.", "longitudinal_and_transverse_speeds_km_per_s": [4.08, 2.35], "at_300_k_w_per_m_k": 0.76, "at_high_temperature_w_per_m_k": 0.81}, "thermodynamics": {"method": "Our harmonic sums over the same r²SCAN+rVV10 modes of our DFT code, at constant volume.", "known_error": "They weren't checked against measurements. They leave out anharmonicity, expansion, the glass transition and the configurational entropy.", "heat_capacity_j_per_g_k": {"100 K": 0.23, "150 K": 0.331, "200 K": 0.411, "250 K": 0.474, "300 K": 0.525, "400 K": 0.597, "500 K": 0.642, "600 K": 0.671}, "vibrational_entropy_at_300_k_j_per_k_and_mole_of_atoms": 19.1, "zero_point_energy_mev_per_atom": 80.2}, "vibrations": {"method": "Our sums over the same harmonic r²SCAN+rVV10 modes and Allen–Feldman diffusivities of our DFT code, with the cells pooled. A participation ratio is 1 where all atoms share a mode's energy equally.", "known_error": "They weren't checked against measurements. In four cells of various glasses, VASP's wavenumbers agreed within about 5 cm⁻¹ (root mean square). So small a cell describes the lowest band poorly, and overstates a localised mode's participation ratio.", "columns": ["per cent of the modes", "their mean diffusivity in mm²/s", "per cent of the conductivity at 300 K", "their mean participation ratio at Γ", "per cent of the infrared intensity at Γ, by the Born charges of every cell"], "by_wavenumber_per_cm": {"0 to 100": [10.4, 0.62, 29.2, 0.38, 0.4], "100 to 200": [17.0, 0.437, 32.7, 0.44, 2.2], "200 to 300": [16.9, 0.316, 21.9, 0.43, 8.1], "300 to 400": [11.0, 0.181, 7.3, 0.34, 5.8], "400 to 500": [7.0, 0.089, 2.0, 0.18, 5.0], "500 to 600": [9.7, 0.098, 2.5, 0.18, 9.8], "600 to 700": [6.3, 0.076, 1.1, 0.12, 8.1], "700 to 800": [4.4, 0.074, 0.5, 0.07, 13.9], "800 to 900": [7.7, 0.149, 1.5, 0.13, 25.9], "900 to 1000": [6.2, 0.159, 1.0, 0.11, 12.3], "1000 to 1100": [3.1, 0.113, 0.3, 0.06, 7.6], "1100 to 1200": [0.3, 0.057, 0.0, 0.03, 0.8]}}, "dielectric_response": {"method": "Perturbation theory in r²SCAN+rVV10 by our DFT code, on a shifted 2×2×2 mesh, with the ions' part from the harmonic modes at Γ. One soft mode can dominate that part in a cell, so these are medians over every cell.", "known_error": "These weren't themselves checked against measurements. In 356 oxide cells both constants were a median 2% above those of a method in VASP, whose static constant erred by about 25% against measured oxides. That one was 1.6 to 1.8 times too high for five of nine films with much La or Zr, and only 0.4 to 0.6 of the four highest measured constants, those of Nb₂O₅, SrTa₂O₆, LaLuO₃ and a bismuth borate.", "electronic_dielectric_constant": 2.84, "static_dielectric_constant": 6.98, "mean_born_charges_e": {"Ge": 3.36, "O": -1.73, "Si": 3.44, "Ti": 3.87, "Zn": 2.08}}, "run_times": ["r²SCAN+rVV10 relaxation, perturbation theory with a field and Allen–Feldman sums in our DFT code, 6 runs (98 to 101 atoms): 522 to 647 s each on 16 vCPUs (AMD EPYC)."]}